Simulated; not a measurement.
{"formula": "MnPO4", "space_group": "Pnma", "property": "Raman spectrum", "method": {"name": "harmonic modes at Γ, from force constants by displacements in r²SCAN+U, and Raman tensors by perturbation theory in PBEsol, with Placzek's formula for a powder's areas at 532 nm and 300 K, off resonance", "program": "The DFT code, with our own scripts for the modes, their symmetries and their areas", "known_error": "In our tests on 11 magnets with a gap, ten of them with a U, half of 62 measured Raman lines were met within 1.2%, and nine in ten within 3.8%."}, "notes": ["Strongest means of largest area. Widths aren't calculated, and a narrow line may stand taller.", "At third order the DFT code takes a magnet only in a GGA without a U, whose gap is usually far too narrow, and the response may then be several times too large.", "Only a few kinds of bond are examined in naming a mode's motion, so it may also stretch others.", "Scattering by magnons is left out.", "Wavevectors q are in the reciprocal axes of the conventional cell.", "The remaining notes are on the crystal's structure and ground state.", "In our tests on oxides, the gap in r²SCAN with a U missed measured ones by 0.5 eV on average, and was about as often too wide as too narrow.", "r²SCAN+U can choose the wrong magnetic order, or give one to a crystal that really has none."], "caution": "Some of these results are doubtful; see the notes after them.", "values": {"lines_allowed_by_symmetry": 36, "strongest_line_cm-1": null, "strongest_line_percent_of_area": null, "strongest_line_efficiency_1e-9_per_cm_per_sr": null, "total_efficiency_1e-9_per_cm_per_sr": null, "lines": [{"frequency_cm-1": 45, "symmetry": "B1g", "area_percent_of_strongest": null, "kinetic_energy_and_motion": "O 80%; turns PO₄ groups"}, {"frequency_cm-1": 73, "symmetry": "Ag", "area_percent_of_strongest": null, "kinetic_energy_and_motion": "O 44%, Mn 38%, P 18%"}, {"frequency_cm-1": 98, "symmetry": "B3g", "area_percent_of_strongest": null, "kinetic_energy_and_motion": "O 67%, Mn 29%; turns PO₄ groups"}, {"frequency_cm-1": 141, "symmetry": "B2g", "area_percent_of_strongest": null, "kinetic_energy_and_motion": "Mn 48%, O 31%, P 21%"}, {"frequency_cm-1": 144, "symmetry": "B3g", "area_percent_of_strongest": null, "kinetic_energy_and_motion": "O 65%, P 18%, Mn 17%"}, {"frequency_cm-1": 154, "symmetry": "Ag", "area_percent_of_strongest": null, "kinetic_energy_and_motion": "Mn 58%, O 26%, P 16%"}, {"frequency_cm-1": 175, "symmetry": "B1g", "area_percent_of_strongest": null, "kinetic_energy_and_motion": "O 73%, Mn 22%; turns PO₄ groups"}, {"frequency_cm-1": 201, "symmetry": "B2g", "area_percent_of_strongest": null, "kinetic_energy_and_motion": "Mn 47%, O 44%"}, {"frequency_cm-1": 222, "symmetry": "B2g", "area_percent_of_strongest": null, "kinetic_energy_and_motion": "O 66%, Mn 25%"}, {"frequency_cm-1": 230, "symmetry": "B1g", "area_percent_of_strongest": null, "kinetic_energy_and_motion": "O 77%, P 19%; shifts PO₄ groups"}, {"frequency_cm-1": 234, "symmetry": "Ag", "area_percent_of_strongest": null, "kinetic_energy_and_motion": "O 43%, Mn 38%, P 19%"}, {"frequency_cm-1": 255, "symmetry": "B3g", "area_percent_of_strongest": null, "kinetic_energy_and_motion": "O 58%, Mn 37%"}, {"frequency_cm-1": 301, "symmetry": "B1g", "area_percent_of_strongest": null, "kinetic_energy_and_motion": "Mn 57%, O 42%; stretches Mn–O"}, {"frequency_cm-1": 307, "symmetry": "Ag", "area_percent_of_strongest": null, "kinetic_energy_and_motion": "O 54%, Mn 37%"}, {"frequency_cm-1": 308, "symmetry": "B2g", "area_percent_of_strongest": null, "kinetic_energy_and_motion": "O 61%, P 21%, Mn 19%; shifts PO₄ groups"}, {"frequency_cm-1": 316, "symmetry": "B3g", "area_percent_of_strongest": null, "kinetic_energy_and_motion": "O 92%"}, {"frequency_cm-1": 359, "symmetry": "Ag", "area_percent_of_strongest": null, "kinetic_energy_and_motion": "O 89%; turns PO₄ groups"}, {"frequency_cm-1": 374, "symmetry": "B1g", "area_percent_of_strongest": null, "kinetic_energy_and_motion": "O 98%; bends PO₄ groups"}, {"frequency_cm-1": 407, "symmetry": "B3g", "area_percent_of_strongest": null, "kinetic_energy_and_motion": "O 86%; stretches Mn–O"}, {"frequency_cm-1": 409, "symmetry": "B2g", "area_percent_of_strongest": null, "kinetic_energy_and_motion": "O 46%, Mn 37%, P 17%"}, {"frequency_cm-1": 513, "symmetry": "Ag", "area_percent_of_strongest": null, "kinetic_energy_and_motion": "O 90%; bends PO₄ groups"}, {"frequency_cm-1": 525, "symmetry": "B2g", "area_percent_of_strongest": null, "kinetic_energy_and_motion": "O 96%; bends PO₄ groups"}, {"frequency_cm-1": 540, "symmetry": "B1g", "area_percent_of_strongest": null, "kinetic_energy_and_motion": "O 73%, P 22%; bends PO₄ groups"}, {"frequency_cm-1": 545, "symmetry": "B3g", "area_percent_of_strongest": null, "kinetic_energy_and_motion": "O 75%, P 25%; bends PO₄ groups"}, {"frequency_cm-1": 594, "symmetry": "Ag", "area_percent_of_strongest": null, "kinetic_energy_and_motion": "O 64%, P 27%; bends PO₄ groups"}, {"frequency_cm-1": 603, "symmetry": "B2g", "area_percent_of_strongest": null, "kinetic_energy_and_motion": "O 70%, P 22%; bends PO₄ groups"}, {"frequency_cm-1": 658, "symmetry": "Ag", "area_percent_of_strongest": null, "kinetic_energy_and_motion": "O 67%, P 25%; bends PO₄ groups"}, {"frequency_cm-1": 681, "symmetry": "B2g", "area_percent_of_strongest": null, "kinetic_energy_and_motion": "O 66%, P 23%; bends PO₄ groups"}, {"frequency_cm-1": 932, "symmetry": "B3g", "area_percent_of_strongest": null, "kinetic_energy_and_motion": "O 57%, P 43%; stretches P–O antisymmetrically"}, {"frequency_cm-1": 982, "symmetry": "B1g", "area_percent_of_strongest": null, "kinetic_energy_and_motion": "O 56%, P 43%; stretches P–O antisymmetrically"}, {"frequency_cm-1": 989, "symmetry": "Ag", "area_percent_of_strongest": null, "kinetic_energy_and_motion": "O 94%; stretches P–O"}, {"frequency_cm-1": 1000, "symmetry": "B2g", "area_percent_of_strongest": null, "kinetic_energy_and_motion": "O 92%; stretches P–O"}, {"frequency_cm-1": 1003, "symmetry": "Ag", "area_percent_of_strongest": null, "kinetic_energy_and_motion": "O 63%, P 37%; stretches P–O antisymmetrically"}, {"frequency_cm-1": 1034, "symmetry": "B2g", "area_percent_of_strongest": null, "kinetic_energy_and_motion": "O 64%, P 36%; stretches P–O antisymmetrically"}, {"frequency_cm-1": 1051, "symmetry": "Ag", "area_percent_of_strongest": null, "kinetic_energy_and_motion": "O 66%, P 34%; stretches P–O antisymmetrically"}, {"frequency_cm-1": 1089, "symmetry": "B2g", "area_percent_of_strongest": null, "kinetic_energy_and_motion": "O 65%, P 35%; stretches P–O antisymmetrically"}], "optical_modes_by_where_symmetry_allows_them": {"Raman": "11Ag + 7B1g + 11B2g + 7B3g", "infrared": "10B1u + 6B2u + 10B3u", "neither Raman nor infrared": "7Au"}, "mean_electronic_permittivity_in_PBEsol": null}, "structure": {"cell": {"a": 9.681, "b": 5.941, "c": 4.812}, "sites": [["Mn", "4c", 0.2133, 0.25, 0.0839], ["P", "4c", 0.4023, 0.25, 0.6013], ["O", "4c", 0.0583, 0.25, 0.8505], ["O", "4c", 0.3773, 0.25, 0.2874], ["O", "8d", 0.1673, 0.5476, 0.2478]], "relaxed_in": "r²SCAN+U (U = 1.7 eV on Mn)", "starting_structure": "a calculated one from the Open Quantum Materials Database"}, "ground_state": {"method": "r²SCAN+U", "program": "dft", "energy_above_hull_meV_per_atom": 16, "magnetic_order": "antiferromagnetic"}, "notes_on_the_results": {"notes": ["Those differ slightly, which adds to the error of any difference between the runs, and can by itself fail a check.", "The program's own bound on the numerical error of the Raman tensors, in PBEsol, stayed over a quarter of their largest entry on the meshes that were tried. That happens where the bands are light and the gap is narrow, and here the gap on the k-mesh is about 0.7 eV. So the lines' areas, the permittivity and any longitudinal frequency are unsettled, and nothing that rests on them counts as a value.", "Its lines under 50 cm⁻¹ aren't counted among the strongest, in the shares or in the efficiencies. They lie close to the laser's own line, and their areas go nearly as the inverse square of an unsure frequency. As calculated, and in percent of the strongest line above 50 cm⁻¹, the area is under 1 at 45 cm⁻¹.", "By the unsettled areas, the line of largest area above 50 cm⁻¹, at 1051 cm⁻¹ and of symmetry Ag, has an efficiency of 14974 × 10⁻⁹ per cm and steradian, and 32% of the area of all the lines above 50 cm⁻¹. Together, they have 47220 × 10⁻⁹ per cm and steradian.", "The line at 154 cm⁻¹ is 93% as strong as the strongest, so a small error could make them change places.", "In the vibration at 1051 cm⁻¹, with the largest move of an atom taken as 0.1 Å, the first-order changes of length include −0.08 to +0.15 Å for P–O (1.53 to 1.55 Å long) and −0.08 to +0.02 Å for Mn–O (1.86 to 1.99 Å long, and changing most at 1.87).", "For the three strongest lines above 50 cm⁻¹ by the unsettled areas, the sites with at least 15% of the kinetic energy are: O1 (35%), P (34%) and O2 (23%) in the Ag line at 1051 cm⁻¹; Mn (58%) and P (16%) in the Ag line at 154 cm⁻¹; O1 (60%) and O3 (19%) in the Ag line at 359 cm⁻¹. An element's sites are numbered in the structure's order.", "The Raman tensors hadn't settled with the k-points and the real-space grids. The DFT code bounds their error by 31% of the largest entry, and a strength goes as their square.", "With a least direct gap of only 0.69 eV in PBEsol, the Raman strengths are rough, and in our test a gap of 1.2 eV gave ZnO the wrong strongest line. They grow fast as a gap narrows, so any error in the gap shows in them, and a laser of 2.33 eV that is near the real gap, or above it, gives other strengths, by resonance.", "Its harmonic spectrum, by frozen waves, has a mode of 16i cm⁻¹ at q = (1/2, 0, 0), so the crystal may distort at 0 K, and all of this is for the undistorted structure.", "The remaining notes are on the crystal's structure and ground state.", "The crystal lies 16 meV per atom above another structure of this formula, one built by analogy with a form of MnAsO₄, in space group P2_1/c."]}, "run_times": {"this_property": ["r²SCAN+U finite-difference Γ-point phonons with their ground state (24 atoms, 48 k-points, spin-polarised): 13 min on 16 vCPUs (AMD EPYC).", "PBEsol single point (24 atoms, 36 k-points, spin-polarised): 24 s on 4 vCPUs (AMD EPYC).", "PBEsol DFPT Raman tensors and χ⁽²⁾ with their ground state, 2 runs (24 atoms, 480-point k-mesh for the field's response in a reduced basis, spin-polarised): 52 min (140 k-points) and 56 min (60 k-points) on 16 vCPUs (AMD EPYC).", "PBEsol single point (24 atoms, 36 k-points, spin-polarised): 42 s on 4 vCPUs (AMD EPYC).", "PBEsol single point (24 atoms, 144 k-points, spin-polarised): 29 s on 16 vCPUs (AMD EPYC).", "PBEsol single point with band energies, 2 runs (24 atoms, 144 k-points, spin-polarised): 37 s (bands at 8 k-points) and 51 s (bands at 84 k-points) on 16 vCPUs (AMD EPYC).", "Together these used 33 vCPU-hours."]}}